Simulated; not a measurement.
{"formula": "Pb3SnTe4", "space_group": "P4/mmm", "property": "quasiparticle band gap", "method": {"name": "G₀W₀ from r²SCAN, without phonons or spin–orbit coupling", "program": "dft", "known_error": "In our tests on nine simple compounds of Tl, Pb or Bi, G₀W₀ from r²SCAN was 0.7 eV too wide on average without spin–orbit coupling."}, "notes": ["Spin–orbit coupling on Pb, Sn and Te can narrow the gap by tenths of an eV or more where their p or d states form a band edge, above all a degenerate one.", "The DFT code gives the quasiparticle levels, and our own scripts extrapolate them in plane waves and k-points and interpolate them onto a denser mesh of k-points."], "structure": {"cell": {"a": 4.563, "c": 12.904}, "sites": [["Pb", "1a", 0, 0, 0], ["Pb", "2h", 0.5, 0.5, 0.2508], ["Sn", "1b", 0, 0, 0.5], ["Te", "1c", 0.5, 0.5, 0], ["Te", "1d", 0.5, 0.5, 0.5], ["Te", "2g", 0, 0, 0.2534]], "relaxed_in": "r²SCAN+rVV10", "starting_structure": "a calculated one from the Materials Project"}, "values": {"band_gap_eV": 0.71, "gap_type": "direct", "valence_top_at": "X", "conduction_bottom_at": "X", "least_direct_gap_eV": 0.71, "numerical_error_eV": 0.08, "quasiparticle_weight_at_valence_top": 0.78, "quasiparticle_weight_at_conduction_bottom": 0.78, "gap_between_the_same_states_in_r²SCAN_eV": 0.53, "gap_between_the_same_states_with_bare_exchange_eV": 3.7, "band_gap_with_spin_orbit_eV": null}, "ground_state": {"method": "r²SCAN+rVV10", "program": "dft", "energy_above_hull_meV_per_atom": 5, "band_gap_eV": 0.51, "band_gap_with_spin_orbit_eV": 0.0, "magnetic_order": "none"}, "notes_on_the_results": {"notes": ["G₀W₀ starts from r²SCAN without rVV10, whose gap on this structure is 0.53 eV.", "On 72 k-points, with the screening and the empty bands cut off at 100 eV, G₀W₀'s gap is an unconverged 0.62 eV. Extrapolating the mesh, from 36 and 72 points, changes that by −0.03 eV. Extrapolating the basis, by runs with harder PAW files and cutoffs of up to 260 eV on a coarser mesh, and by a remainder that is fitted to higher cutoffs in small cells, changes it by +0.12 eV. An edge lies between the mesh's points, where the correction is interpolated. The numerical error is about ±0.08 eV, mostly from the basis.", "The gap with spin–orbit coupling isn't given as a value. The coupling leaves r²SCAN with little or no gap. Adding its shifts all the same would leave 0.17 eV, which may be far out."]}, "run_times": {"this_property": ["G₀W₀@r²SCAN quasiparticle energies with their ground state, 3 runs (8 atoms): from 20 s (36 k-points, 670 bands, 100 eV screening cutoff) to 3.3 min (72 k-points, 670 bands, 100 eV screening cutoff) on 16 vCPUs, summing to 4.6 min.", "G₀W₀@r²SCAN quasiparticle energies with their ground state, 3 runs (8 atoms, 4 k-points): from 12 s (670 bands, 100 eV screening cutoff) to 45 s (1,369 bands, 165 eV screening cutoff) on 4 vCPUs (AMD EPYC), summing to 79 s.", "r²SCAN+rVV10 single point with band energies, 2 runs (8 atoms, 100 k-points): 8 s (bands at 15 k-points) and 11 s (bands at 2 k-points) on 4 vCPUs (AMD EPYC).", "r²SCAN single point, 2 runs (8 atoms): 5 s (32 k-points) and 6 s (128 k-points) on 4 vCPUs (AMD EPYC).", "r²SCAN single point with band energies, 3 runs (8 atoms, 100 k-points): from 7 s (bands at 4 k-points) to 12 s (bands at 69 k-points) on 4 vCPUs, summing to 28 s.", "r²SCAN+SOC single point with band energies (8 atoms, 72 k-points, with a search for the band edges over many further k-points): 96 s on 4 vCPUs (Intel Xeon 6975P-C).", "Together these used 89 vCPU-minutes."]}}